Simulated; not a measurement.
{"formula": "MnZn3", "space_group": "Pm-3m", "property": "altermagnetism and spin splitting", "method": {"name": "r²SCAN", "program": "dft", "known_error": "Its classing of a given order agreed with a second analysis for all 137 antiferromagnets in our tests, so it is as sure as the calculated order and structure."}, "notes": ["The remaining notes are on the crystal's structure and ground state.", "r²SCAN can give a metal moments that are too large, or that the real one lacks, and can choose the wrong order."], "structure": {"cell": {"a": 3.809}, "sites": [["Mn", "1a", 0, 0, 0], ["Zn", "3c", 0, 0.5, 0.5]], "relaxed_in": "r²SCAN", "starting_structure": "a measured one from the Crystallography Open Database"}, "values": {"is_altermagnet": false, "largest_spin_moment_within_a_sphere_μB": 3.56}, "measured": ["Measured on Zn3Mn (α): ordered moment 2.5 μB (for Mn, neutron diffraction)."], "ground_state": {"method": "r²SCAN", "program": "dft", "energy_above_hull_meV_per_atom": 0, "magnetic_order": "antiferromagnetic"}, "notes_on_the_results": {"notes": ["In the calculated order, spins are opposed in 2/3 of the Mn–Mn pairs at 3.81 Å and in 2/3 at 5.39 Å. The real crystal's pattern can be another.", "It isn't an altermagnet, since a translation takes one spin's atoms to the other's, which makes the two spins' bands the same at every k-point. None of the orders that were searched is one."]}}